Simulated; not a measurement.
{"formula": "CsTiP2S8", "space_group": "Cc", "property": "Bader charges", "method": {"name": "r²SCAN+rVV10, with Bader's analysis of the density", "program": "our DFT code", "known_error": "In our tests on over 100 crystals, our DFT code's and VASP's mean charges of an element differed by 0.01 e in the median, and by about 0.3 e at most, in perchlorates, where our DFT code's match a calculation with all the electrons."}, "notes": ["Sites are numbered by element in the order of the structure's list, and are given only where an element's atoms differ by 0.05 e or more.", "A Bader charge is not an oxidation state: in a salt it's usually smaller, and in an alloy it also counts how the atoms share the space.", "Our own script averages the atoms' charges, and gives any maximum of the density on a bond between two like atoms of a non-metal or metalloid to those atoms.", "The remaining notes are on the crystal's structure and ground state.", "The gap in r²SCAN+rVV10 is typically 20 to 30% too narrow, by our tests."], "structure": {"cell": {"a": 22.011, "b": 6.903, "c": 17.126, "beta": 98.38}, "sites": [["Cs", "4a", 0, 0.2048, 0], ["Cs", "4a", 0.1597, 0.2622, 0.7347], ["Ti", "4a", 0.2638, 0.3773, 0.0048], ["Ti", "4a", 0.4158, 0.1554, 0.7478], ["P", "4a", 0.0513, 0.2308, 0.2484], ["P", "4a", 0.1449, 0.364, 0.4936], ["P", "4a", 0.3353, 0.3244, 0.8655], ["P", "4a", 0.3433, 0.1503, 0.1405], ["S", "4a", 0.0172, 0.4919, 0.2792], ["S", "4a", 0.0706, 0.3046, 0.5392], ["S", "4a", 0.0758, 0.0608, 0.3536], ["S", "4a", 0.1182, 0.2435, 0.1851], ["S", "4a", 0.1531, 0.3592, 0.9523], ["S", "4a", 0.1595, 0.1607, 0.4022], ["S", "4a", 0.2302, 0.3241, 0.5584], ["S", "4a", 0.2501, 0.1579, 0.1106], ["S", "4a", 0.2774, 0.1306, 0.9066], ["S", "4a", 0.3171, 0.4208, 0.4181], ["S", "4a", 0.3223, 0.3463, 0.7457], ["S", "4a", 0.3679, 0.3763, 0.0758], ["S", "4a", 0.3718, 0.162, 0.2591], ["S", "4a", 0.381, 0.1026, 0.6082], ["S", "4a", 0.4237, 0.2242, 0.8886], ["S", "4a", 0.4752, 0.4263, 0.7047]], "relaxed_in": "r²SCAN+rVV10", "starting_structure": "a measured one from the Crystallography Open Database"}, "values": {"mean_charges_e": {"Cs": 0.87, "Ti": 1.87, "P": 1.65, "S": -0.76}, "charges_of_unlike_sites_e": {"P1": 1.69, "P2": 1.66, "P3": 1.6, "P4": 1.66, "S1": -0.82, "S2": -0.98, "S3": -0.32, "S4": -0.98, "S5": -0.84, "S6": -0.25, "S7": -0.79, "S8": -0.77, "S9": -0.79, "S10": -0.77, "S11": -0.8, "S12": -0.78, "S13": -0.78, "S14": -0.81, "S15": -0.79, "S16": -0.82}, "mean_basin_volumes_Å3": {"Cs": 40.1, "Ti": 9.0, "P": 10.1, "S": 30.8}}, "ground_state": {"method": "r²SCAN+rVV10", "program": "our DFT code", "energy_above_hull_meV_per_atom": 0, "magnetic_order": "none"}, "run_times": {"this_property": ["Our DFT code, r²SCAN+rVV10 single point with Bader charges (48 atoms, 36 k-points): 79 s on 16 vCPUs (AMD EPYC)."]}}